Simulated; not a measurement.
{"formula": "CaMg2Ge", "space_group": "P4/nmm", "property": "Bader charges", "method": {"name": "r²SCAN, with Bader's analysis of the density", "program": "our DFT code", "known_error": "In our tests on over 100 crystals, our DFT code's and VASP's mean charges of an element differed by 0.01 e in the median, and by about 0.3 e at most, in perchlorates, where our DFT code's match a calculation with all the electrons."}, "notes": ["Sites are numbered by element in the order of the structure's list, and are given only where an element's atoms differ by 0.05 e or more.", "A Bader charge is not an oxidation state: in a salt it's usually smaller, and in an alloy it also counts how the atoms share the space.", "Our own script averages the atoms' charges, and gives any maximum of the density on a bond between two like atoms of a non-metal or metalloid to those atoms.", "Electrons between the atoms, as in an electride, count as an atom's unless the density has a maximum there."], "structure": {"origin_choice": 2, "cell": {"a": 4.312, "c": 10.433}, "sites": [["Ca", "2c", 0.25, 0.25, 0.2497], ["Mg", "2a", 0.75, 0.25, 0], ["Mg", "2c", 0.25, 0.25, 0.5688], ["Ge", "2c", 0.25, 0.25, 0.8357]], "relaxed_in": "r²SCAN", "starting_structure": "a calculated one from the Alexandria database"}, "values": {"mean_charges_e": {"Ca": 1.34, "Mg": 0.8, "Ge": -2.93}, "charges_of_unlike_sites_e": {"Mg1": 1.5, "Mg2": 0.1}, "mean_basin_volumes_Å3": {"Ca": 16.0, "Mg": 17.4, "Ge": 46.2}}, "ground_state": {"method": "r²SCAN", "program": "our DFT code", "energy_above_hull_meV_per_atom": 94, "magnetic_order": "none"}, "run_times": {"this_property": ["Our DFT code, r²SCAN single point with Bader charges (8 atoms, 432 k-points): 29 s on 4 vCPUs (Intel Xeon)."]}}